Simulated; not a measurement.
{"property": "core-level binding energies and their shifts (XPS)", "surface": "dried amorphous SiO₂, with strained, exposed Si and 1.4 free OH per nm²", "species": "AcOH (acetic acid), adsorbed whole. 1 of its O is bonded to 1 Si of the surface. It donates 1 hydrogen bond.", "structure_from": "r²SCAN+rVV10 in our DFT code relaxed it, after a search with a learned potential. It's the lowest structure found in which the adsorbate stays whole, but the search also met a lower product of a reaction.", "series": ["Core levels after adsorption of the carboxylic acids, RCOOH, on dried amorphous SiO₂, with strained, exposed Si and 1.4 free OH per nm², changing the group R", "Core levels after adsorption of AcOH on amorphous SiO₂, changing how the surface is ended"], "slab": "The slab was cut from a glass that the learned potential PET-MAD-S 1.6 quenched from the melt, and that r²SCAN+rVV10 relaxed to zero stress. Its lower part is held, and the cut bonds there are capped with H or OH. That potential chose which silanols to condense, and annealed the top, and r²SCAN+rVV10 then chose among several forms. Here its cell has 60 O, 29 Si, 12 H and 2 C in all, on 1.45 nm², which makes 0.69 of the added species per nm². This is one patch of 1.5 nm² of one glass, whose sites differ from each other and from other patches'. It has strained small rings, and hollows about 5 Å deep. Its two silanols are a vicinal pair, with no hydrogen bond. One top Si is strongly flattened, and may be unusually reactive. The clean face is metastable, as a rearranged form of a slab of 95 atoms lies about 2.4 eV lower in r²SCAN+rVV10.", "definition": "A binding energy is the energy that takes one electron out of that atom's core shell, with the other electrons relaxed and the nuclei held, as in the main line of an X-ray photoelectron spectrum (XPS). It counts from the clean face's vacuum level, with the substrate's own lines held where they are on the clean face, as spectra are aligned in practice. A measured spectrum counts from the sample's Fermi level, and so lies several eV lower, so it's the distances between the lines here, the substrate's included, that compare with one. A shift is this line less the other, so that a positive one is a higher binding energy. Its initial-state part is the change in the depth of the shell's Kohn–Sham level without a hole, and its final-state part is the rest, which is negative where the hole is better screened. Satellites, multiplets and vibrations are left out.", "method": "Plane-wave PAW DFT in VASP 6.6.1, in r²SCAN, HSE06 and PBEsol, all on that one structure, with a cutoff of 450 eV, real-space projectors, Gaussian smearing of 0.05 eV, the Γ point, and the Coulomb kernel cut off across the vacuum. The PAW files are O, Si_GW, H and C. Each energy is the difference of two self-consistent total energies, with and without the hole (ΔSCF). The hole is spherical and has no spin, and the rest of the core is frozen. The runs have no spin. The electron leaves the slab. Our own classical correction turns the thin slab, with a hole in every cell, into a thick solid with one hole. It treats the hole as a charge in a layered dielectric (after Komsa and Pasquarello, Phys. Rev. Lett. 110, 095505, 2013), whose permittivity is the slab's own answer to a field in r²SCAN. With a hole the bands' fillings are held, with few or no empty bands, so VASP's warnings of too few bands and of their order are expected. The energy is minimised until a step gains under 3 meV, or for at most 16 steps (twice, if those still gain over 30), in PBEsol from the ground state's orbitals, and then in each other functional from the last one's. That aims at the state which grows out of the ground state, though where the hole pulls an empty level down, electrons can drift into it. Charges are Bader's, from critic2, and count the hole's own. They're only a rough guide to a shift, since a hole makes its atom's basin swell, and the border between two atoms of one element moves easily. So a species' gain of Bader electrons overstates what the hole draws from the slab, most of all where its atom is bonded to the surface. A bond here is a distance within about 0.4 Å of the sum of two covalent radii.", "scale": "The calculation gives only differences, so each functional is made to match one measured line of each element, which no shift depends on: O 1s at 539.9 eV in H2O gas (as given by Ozaki et al., 2016); C 1s at 290.84 eV in CH4 gas (as given by Wang and Chong, 2025); Si 2p3/2 at 107.1 eV in SiH4 gas (our estimate from the 107.3 eV that Ozaki et al., 2016 give for Si 2p, which we take for the doublet's centre).", "known_errors": "Our lab check was on OH, water and small molecules on oxides, half of them on TiO₂. r²SCAN missed 14 measured shifts between two lines of one element in one sample by 0.30 eV on average, or 11% of their mean size (HSE06 by 0.31 eV and PBEsol by 0.29 eV), and by 1.1 at most, and had the right sign in 14 of the 14 of 0.2 eV or more. It missed 4 distances between lines of unlike elements by 0.34 eV on average, or 0.16% (HSE06 by 0.26 eV and PBEsol by 0.53 eV), and by 0.5 at most. That met our own marks. It had no case like this one, with such a species on this sort of substrate, so these values' errors may be larger. On the molecules by which we chose the PAW files, r²SCAN's shifts differed on average from those of all-electron PySCF, whose whole core relaxes, by 0.03 eV for O (2%; 8 molecules; 0.05 eV in the final-state part alone), 0.05 eV for C (1%; 10 molecules; 0.03 eV in the final-state part alone) and 0.18 eV for Si (7%; 6 molecules; 0.11 eV in the final-state part alone). In tests on a few insulators and semiconductors, a line moved by 0.03 eV on average and 0.16 at most with the holes twice as far apart, at the same coverage (21 holes, in PBEsol); by 0.03 eV on average and 0.10 at most with a thicker slab (9 holes, in PBEsol); by 0.01 eV on average and 0.08 at most with a finer k-mesh (15 holes, in PBEsol); by 0.03 eV on average and 0.13 at most with a cutoff of 600 eV and exact projectors (9 holes, in r²SCAN). Between our thin slabs of one compound, the distance of the substrate's own lines from each other varies by up to about 0.4 eV (0.7 in SrTiO₃). No shift of a surface species from a free molecule was checked against measurements, and such a one also has the error of the face's vacuum level. The lines are for this coverage, and include the field of the species in the other cells. In three PBEsol tests outside metals, a quarter of the coverage moved a line by 0.14 to 0.37 eV, or 14 to 27% of the species' change to the vacuum level. A line also depends on its structure: bonds 0.02 Å shorter moved one molecule's Hf 4f by 0.22 eV.", "substrate": {"about": "Its own lines are of a hole on one atom near the clean slab's middle, which is only 5 Å under its outermost atoms, moved by their initial-state shifts to the mean of that element's atoms there.", "binding_energy_eV": {"Si 2p3/2": {"r²SCAN": 108.81, "HSE06": 108.85, "PBEsol": 108.57}, "O 1s": {"r²SCAN": 538.17, "HSE06": 538.16, "PBEsol": 538.18}}, "standard_deviation_of_those_atoms'_levels_in_r²SCAN_eV": {"Si": 0.18, "O": 0.16}, "electronic_permittivity_in_the_slab's_middle_in_r²SCAN": 2.3, "change_of_the_vacuum_level_from_the_clean_face's_in_r²SCAN_eV": -0.86}, "lines": [{"line": "O 1s", "atom": "O1", "which_is": "O in AcOH, bonded to C, and to Si of the surface", "atoms_like_it_with_itself": 1, "bond_lengths_ang": {"C": [1.27], "surface Si": [1.79]}, "height_over_the_clean_face's_outermost_heavy_atom_ang": 0.1, "binding_energy_eV": {"r²SCAN": 540.07, "HSE06": 540.09, "PBEsol": 540.05}, "shifts": [{"from": "the substrate's own line", "eV": {"r²SCAN": 1.9, "HSE06": 1.93, "PBEsol": 1.88}, "initial-state_part_in_r²SCAN_eV": 1.87, "final-state_part_in_r²SCAN_eV": 0.03}, {"from": "free AcOH's O bonded to C", "eV": {"r²SCAN": 1.88, "HSE06": 1.89, "PBEsol": 1.79}, "initial-state_part_in_r²SCAN_eV": 2.96, "final-state_part_in_r²SCAN_eV": -1.08}], "in_r²SCAN": {"bader_charge_without_and_with_the_hole_e": [-1.32, -0.76], "species'_gain_of_bader_electrons_with_the_hole": 0.14, "correction_for_the_hole's_images_already_included_eV": 2.34}}, {"line": "C 1s", "atom": "C2", "which_is": "C in AcOH, bonded to 2 O and C", "atoms_like_it_with_itself": 1, "bond_lengths_ang": {"O": [1.27, 1.28], "C": [1.48]}, "height_over_the_clean_face's_outermost_heavy_atom_ang": 0.8, "doubt": "Its energy was slow to settle, probably as electrons drifted into a level that the hole pulls down. So every functional's value may include some or all of that transfer, and a measured line may be split, or lie higher. ", "binding_energy_eV": {"r²SCAN": 296.24, "HSE06": 296.67, "PBEsol": 296.06}, "shifts": [{"from": "free AcOH's C bonded to 2 O and C", "eV": {"r²SCAN": 0.98, "HSE06": 1.19, "PBEsol": 0.89}, "initial-state_part_in_r²SCAN_eV": 2.48, "final-state_part_in_r²SCAN_eV": -1.5}], "in_r²SCAN": {"bader_charge_without_and_with_the_hole_e": [1.61, 0.47], "species'_gain_of_bader_electrons_with_the_hole": 0.31, "correction_for_the_hole's_images_already_included_eV": 2.32}}, {"line": "O 1s", "atom": "O3", "which_is": "O in AcOH, bonded to H and C", "atoms_like_it_with_itself": 1, "bond_lengths_ang": {"H": [1.06], "C": [1.28]}, "hydrogen_bonds": ["donated to O, 1.42 Å from the H"], "height_over_the_clean_face's_outermost_heavy_atom_ang": 0.5, "binding_energy_eV": {"r²SCAN": 540.34, "HSE06": 540.39, "PBEsol": 540.27}, "shifts": [{"from": "the substrate's own line", "eV": {"r²SCAN": 2.18, "HSE06": 2.23, "PBEsol": 2.1}, "initial-state_part_in_r²SCAN_eV": 2.07, "final-state_part_in_r²SCAN_eV": 0.11}, {"from": "free AcOH's O bonded to H and C", "eV": {"r²SCAN": 0.21, "HSE06": 0.24, "PBEsol": 0.13}, "initial-state_part_in_r²SCAN_eV": 1.54, "final-state_part_in_r²SCAN_eV": -1.33}], "in_r²SCAN": {"bader_charge_without_and_with_the_hole_e": [-1.23, -0.71], "species'_gain_of_bader_electrons_with_the_hole": 0.16, "correction_for_the_hole's_images_already_included_eV": 2.35}}, {"line": "C 1s", "atom": "C4", "which_is": "C in AcOH, bonded to 3 H and C", "atoms_like_it_with_itself": 1, "bond_lengths_ang": {"H": [1.09, 1.09, 1.09], "C": [1.48]}, "height_over_the_clean_face's_outermost_heavy_atom_ang": 1.9, "binding_energy_eV": {"r²SCAN": 292.4, "HSE06": 292.47, "PBEsol": 292.31}, "shifts": [{"from": "free AcOH's C bonded to 3 H and C", "eV": {"r²SCAN": 0.82, "HSE06": 0.86, "PBEsol": 0.75}, "initial-state_part_in_r²SCAN_eV": 1.52, "final-state_part_in_r²SCAN_eV": -0.7}], "in_r²SCAN": {"bader_charge_without_and_with_the_hole_e": [-0.01, -1.1], "species'_gain_of_bader_electrons_with_the_hole": 0.1, "correction_for_the_hole's_images_already_included_eV": 2.51}}, {"line": "Si 2p3/2", "atom": "Si5", "which_is": "surface Si bonded to 4 O, and to O of the species", "atoms_like_it_with_itself": 1, "bond_lengths_ang": {"O": [1.68, 1.69, 1.72, 1.88], "species O": [1.79]}, "height_over_the_clean_face's_outermost_heavy_atom_ang": -1.5, "binding_energy_eV": {"r²SCAN": 109.69, "HSE06": 109.79, "PBEsol": 109.41}, "shifts": [{"from": "the substrate's own line", "eV": {"r²SCAN": 0.88, "HSE06": 0.94, "PBEsol": 0.83}, "initial-state_part_in_r²SCAN_eV": 1.11, "final-state_part_in_r²SCAN_eV": -0.23}], "in_r²SCAN": {"bader_charge_without_and_with_the_hole_e": [3.22, 3.32], "correction_for_the_hole's_images_already_included_eV": 2.18}}], "agreement_of_the_functionals": {"shifts_whose_sign_they_agree_on": 7, "shifts_whose_sign_they_disagree_on": 0, "their_mean_span": "0.13 eV, or 10% of the shifts' mean size"}, "clean_face's_top_atoms'_binding_energies_in_r²SCAN_eV": ["O bonded to H and Si, 0.3 Å deep: 538.64", "Si bonded to 4 O, 1.1 Å deep: 109.34", "O bonded to 2 Si, 1.6 Å deep: 537.91"], "structure": {"about": "In Å, with z along the outward normal. The atoms with lines are numbered, and the rest of the species and the slab's nearest atoms follow.", "cell_ang": [[12.048, 0.0, 0.0], [-0.184, 12.041, 0.0], [0.0, 0.0, 23.0]], "atoms": ["O1 0.00 0.00 0.00", "C2 -0.20 -1.07 0.66", "O3 -1.15 -1.88 0.39", "C4 0.71 -1.41 1.77", "Si5 -0.63 0.30 -1.65", "H 1.23 -0.53 2.13", "H 1.44 -2.12 1.37", "H 0.16 -1.92 2.56", "H -1.73 -1.49 -0.42", "O -2.23 -0.63 -1.43", "O -1.42 1.70 -1.14", "O 0.42 1.29 -2.53", "O 0.22 -1.09 -2.17", "O -1.99 0.70 -3.93", "Si -3.84 -0.21 -1.68", "Si 0.43 1.99 -3.97", "Si -2.76 2.51 -1.42", "H -2.35 -4.62 -0.34", "Si 1.44 -1.58 -3.13", "O 2.18 -4.49 -0.65", "O -1.83 -1.92 -3.90", "O -5.08 -1.14 -1.09", "O -3.94 1.35 -1.13", "Si -2.78 -0.68 -4.29"]}, "run_times": ["the ground state of a slab in VASP, in PBEsol and then r²SCAN and then HSE06, with its answer to a field (103 atoms): 938 s on 16 vCPUs (AMD EPYC).", "a core hole of a slab in VASP, in PBEsol and then r²SCAN and then HSE06, 5 runs (103 atoms): 480 to 665 s each on 16 vCPUs (AMD EPYC, Intel Xeon)."]}